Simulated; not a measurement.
{"formula": "Rh2Zn3", "space_group": "P4/m", "property": "Bader charges", "method": {"name": "r²SCAN, with Bader's analysis of the density", "program": "our DFT code", "known_error": "In our tests on over 100 crystals, our DFT code's and VASP's mean charges of an element differed by 0.01 e in the median, and by about 0.3 e at most, in perchlorates, where our DFT code's match a calculation with all the electrons."}, "notes": ["Sites are numbered by element in the order of the structure's list, and are given only where an element's atoms differ by 0.05 e or more.", "A Bader charge is not an oxidation state: in a salt it's usually smaller, and in an alloy it also counts how the atoms share the space.", "Our own script averages the atoms' charges, and gives any maximum of the density on a bond between two like atoms of a non-metal or metalloid to those atoms.", "Electrons between the atoms, as in an electride, count as an atom's unless the density has a maximum there."], "values": {"mean_charges_e": {"Rh": -0.55, "Zn": 0.37}, "charges_of_unlike_sites_e": {"Zn1": 0.25, "Zn2": 0.45, "Zn3": 0.38}, "mean_basin_volumes_Å3": {"Rh": 16.6, "Zn": 11.4}}, "structure": {"cell": {"a": 6.556, "c": 3.132}, "sites": [["Rh", "4j", 0.1991, 0.3786, 0], ["Zn", "1a", 0, 0, 0], ["Zn", "1d", 0.5, 0.5, 0.5], ["Zn", "4k", 0.1012, 0.6801, 0.5]], "relaxed_in": "r²SCAN", "starting_structure": "a calculated one from the Alexandria database"}, "ground_state": {"method": "r²SCAN", "program": "our DFT code", "energy_above_hull_meV_per_atom": 8, "magnetic_order": "none"}, "run_times": {"this_property": ["Our DFT code, r²SCAN single point with Bader charges (10 atoms, 640 k-points): 35 s on 4 vCPUs (AMD EPYC)."]}}